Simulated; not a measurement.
{"formula": "PtCuAl3", "space_group": "P2_1/m", "property": "plasma frequency and Fermi velocity", "method": {"name": "r²SCAN", "program": "The DFT code and BoltzTraP2 26.3.1", "known_error": "In our tests on 28 metals, its plasma frequencies missed the measured ones by 13% in the median and were mostly too high, most of all in the magnets Fe and FeSn, at 1.7 and 2.6 times the measured."}, "notes": ["BoltzTraP2 interpolated the bands from 944 irreducible k-points. The sums over the Fermi surface are at 300 K, without spin–orbit coupling. The plasma frequency is Drude's, unscreened. All electrons are taken to have one mean free path λ, which isn't calculated. Correlations that make electrons heavier are left out."], "values": {"plasma_frequency_eV": 5.81, "rms_fermi_velocity_1e5_m_per_s": 8.39, "resistivity_times_mean_free_path_1e-16_ohm_m2": 12.9, "lowest_plasma_frequency_eV": 5.05, "highest_plasma_frequency_eV": 6.64, "resistivity_times_mean_free_path_along_best_axis_1e-16_ohm_m2": 10.1, "resistivity_times_mean_free_path_along_worst_axis_1e-16_ohm_m2": 16.4}, "structure": {"cell": {"a": 5.099, "b": 4.198, "c": 7.155, "beta": 90.03}, "sites": [["Pt", "2e", 0.0007, 0.25, 0.2454], ["Cu", "2e", 0.6803, 0.25, 0.9117], ["Al", "2e", 0.1926, 0.25, 0.9021], ["Al", "2e", 0.4999, 0.25, 0.267], ["Al", "2e", 0.8323, 0.25, 0.5753]], "relaxed_in": "r²SCAN", "starting_structure": "a calculated one from the Alexandria database"}, "ground_state": {"method": "r²SCAN", "program": "dft", "energy_above_hull_meV_per_atom": 88, "magnetic_order": "none"}, "notes_on_the_results": {"notes": ["The plasma frequency is 6.64 eV along b, 5.64 at 5° from [10−1] and 5.05 at 24° from [101], with a root mean square of 5.81. On their own k-mesh, these sums have 0.28 states per eV and atom at the Fermi level.", "The resistivity times λ is 10.1 × 10⁻¹⁶ Ω m² along b, 13.5 at 7° from [10−1] and 16.4 at 26° from [101], with a harmonic mean of 12.9."]}, "run_times": {"this_property": ["r²SCAN single point with band energies, 5 runs (10 atoms, 280 k-points): from 9 s (bands at 140 k-points) to 16 s (bands at 944 k-points) on 16 vCPUs (AMD EPYC), summing to 57 s.", "BoltzTraP2, band interpolation and Boltzmann transport, 3 runs (10 atoms): from 10 s (6 bands, 140 irreducible k-points) to 16 s (6 bands, 944 irreducible k-points) on 4 vCPUs (AMD EPYC), summing to 39 s.", "Together these used 18 vCPU-minutes."]}}